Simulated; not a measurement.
{"formula": "La2B3Cl", "space_group": "P-6m2", "property": "optical response and colour of a metal", "method": {"name": "r²SCAN", "program": "dft", "known_error": "In our tests on 21 metals, its reflectance near 633 nm missed the measured one by 4 percentage points in the median, but by 19 to 28 in copper, TiN and AuAl₂, and in an earlier test by 38 in VN."}, "notes": ["The spectrum is that of independent particles, without local fields or spin–orbit coupling. The free electrons' damping isn't calculated, but taken as 0.1 eV. The transitions between bands are smeared by 0.1 eV, and their lifetimes, which would smooth peaks and dips, are left out.", "A reflectance is a flat surface's at normal incidence, and the colour is that of its mirror reflection in daylight. They and ε are means over polarisations. The film is free-standing and has that mean ε, and the sunlight is AM1.5G. The sphere is far smaller than the wavelength, and a value for a range is a mean over photon energy. The dip is the lowest clear local minimum from 390 to 750 nm, and its place is only rough.", "r²SCAN misplaces the f levels of La, so the transitions from or to them are unreliable.", "The lowest plasmon is taken as the first energy at which ε₁ rises through zero with an ε₂ under 2, or under 5 if that zero is sharp. The strongest peak of energy loss can lie far higher. Over 8 eV ε₁ often grazes zero, so the plasmon can be many eV wide, and another zero could have counted. Its energy hasn't been tested against measurement."], "values": {"unscreened_plasma_energy_of_free_electrons_eV": 1.71, "polarisation_of_plasmon_and_onset": "none, as they are those of the mean ε", "lowest_plasmon_eV": 12.41, "interband_onset_eV": null, "reflectance_percent": {"450 nm": 40, "550 nm": 39, "633 nm": 43, "650 nm": 42}, "permittivity_at_633_nm": {"ε1": 4.2, "ε2": 14}, "dip_in_reflectance": {"wavelength_nm": 500, "reflectance_percent": 36}, "interband_ε2": {"0.5 eV": 20, "0.75 eV": 22, "1 eV": 22, "1.25 eV": 15, "1.5 eV": 11, "2 eV": 14, "3 eV": 8.9, "5 eV": 5.3}, "colour_CIELAB": {"L*": 69, "a*": 5, "b*": 0, "C*": 5}, "sunlight_absorbed_by_an_opaque_piece_percent": 57, "daylight_through_a_10_nm_film_percent": 38, "width_of_hyperbolic_range_eV": 0.0, "absorption_of_a_small_sphere_in_water_um2_per_um3": {"400 to 700 nm": 17, "700 to 1350 nm": 7.5}, "mean_interband_ε2_from_800_to_2500_nm": 18}, "structure": {"cell": {"a": 7.814, "c": 8.24}, "sites": [["La", "2g", 0, 0, 0.2405], ["La", "6n", 0.5005, 0.4995, 0.2266], ["B", "3j", 0.1394, 0.8606, 0], ["B", "3j", 0.2628, 0.7372, 0], ["B", "3j", 0.7372, 0.2628, 0], ["B", "3j", 0.861, 0.139, 0], ["Cl", "1d", "1/3", "2/3", 0.5], ["Cl", "3k", 0.8307, 0.1693, 0.5]], "relaxed_in": "r²SCAN", "starting_structure": "a calculated one from the Materials Project"}, "ground_state": {"method": "r²SCAN", "program": "dft", "energy_above_hull_meV_per_atom": 0, "magnetic_order": "none"}, "notes_on_the_results": {"notes": ["The mean ε₁ first rises through zero at 0.48 eV, but with an ε₂ of 24 that is too damped to count as a plasmon. The lowest zero that is sharp, or has little loss, is the plasmon at 12.41 eV.", "Up to 8 eV, the mean ε₂ of the transitions between bands has a local peak of 14 at 1.9 eV. It is already over 1 at 0.3 eV, the lowest energy that is looked at, so no onset is given. A clear window, in which it stays under 1 just above the plasmon, is looked for only where the plasmon lies under 5 eV.", "At 633 nm, by axis, ε is 3.5 + 17i across c and 5.5 + 8.2i along c. Depending on the polarisation, it reflects 48% across c and 32% along c, a contrast of 16 points.", "The absorption of a small sphere of it in water has no strong, clear peak between 0.5 and 5 eV, but rises to 50 μm² per μm³ by 5 eV. The sphere's plasmon needs ε₁ near −3.5 and a small ε₂.", "From 3.44 eV to 4.13 eV, ε₁ is negative for one polarisation and positive for another, and that is the widest of several such stretches. But to count as hyperbolic it has to be larger in size than ε₂ in both, and no such range is 0.05 eV wide. Within that stretch it comes nearest at 3.96 eV, where ε is −0.96 + 6.1i across c and 5.0 + 6.2i along c.", "The remaining notes are on the crystal's structure and ground state.", "The crystal's relaxation began in space group P-6 with 24 atoms in the primitive cell, and ended within 0.03 Å of the higher symmetry of space group P-6m2."]}, "run_times": {"this_property": ["r²SCAN single point with independent-particle optics (24 atoms, 6×6×6 k-mesh, 223 empty bands): 2.7 h on 16 vCPUs (AMD EPYC)."]}}